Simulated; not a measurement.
{"formula": "Na2PaTe3", "space_group": "C2/m", "property": "effective masses", "method": {"name": "r²SCAN+rVV10 without spin–orbit coupling or phonons, as the bare bands' conductivity masses, averaged over each edge's carriers at 300 K", "program": "The DFT code and BoltzTraP2 26.3.1"}, "notes": ["A carrier's mass is the harmonic mean over directions.", "The distance to the next band is the least at one k-point, among the states within 0.1 eV of the edge.", "The moments are held in their order, which a real crystal may have lost at 300 K. Another order, even of nearly the same energy, can halve or double a heavy mass.", "Values are capped at 50 mₑ. A heavier mass is only rough, and the interpolation's noise can make it far too light.", "In reality an actinide's 5f bands are much changed by spin–orbit coupling and by correlation, which are left out, so the figures for any edge that is made of them are only a rough guide.", "Coordinates of k are in the reciprocal axes of the conventional cell.", "The remaining notes are on the crystal's structure and ground state.", "Few compounds of Pa have been made, so a missing competing phase is likelier than usual.", "A partly filled 5f shell has several states in r²SCAN, and a calculation can end in one that is up to 0.1 eV per atom above the lowest, with another gap and another ranking of the magnetic orders.", "Spin–orbit coupling, which is left out, splits the 5f bands of protactinium, and may change the band gap markedly.", "With moments on an open 5f shell, the gap in r²SCAN+rVV10 was typically one to two thirds of HSE06's in our tests, both without spin–orbit coupling, which may narrow them.", "r²SCAN+rVV10 can choose the wrong magnetic order, or give one to a crystal that really has none."], "caution": "Some of these results are doubtful; see the notes after them.", "values": {"electron_mass_mₑ": 10, "electron_masses_by_direction_mₑ": {"at 5° from [101]": 7.2, "at 5° from [10−1]": 10, "along b": 16}, "electron_density_of_states_mass_mₑ": 11, "effective_density_of_conduction_states_at_300_K_per_cm3": 8.8e+20, "conduction_bottom_at": "zone-boundary point k = (0.5, 0.5, −0.5)", "distance_to_the_next_conduction_band_of_its_spin_eV": 0.0, "hole_mass_mₑ": "over 50", "hole_masses_by_direction_mₑ": {"at 5° from c": "over 50", "along b": "over 50", "at 5° from the normal to the bc plane": "over 50"}, "hole_density_of_states_mass_mₑ": 30, "effective_density_of_valence_states_at_300_K_per_cm3": 4.1e+21, "valence_top_at": "zone-boundary point k = (0, 1, 0)", "distance_to_the_next_valence_band_of_its_spin_eV": 1.08}, "structure": {"cell": {"a": 7.799, "b": 13.498, "c": 7.801, "beta": 109.5}, "sites": [["Na", "2a", 0, 0, 0], ["Na", "2d", 0, 0.5, 0.5], ["Na", "4g", 0, 0.3382, 0], ["Pa", "4h", 0, 0.1674, 0.5], ["Te", "4i", 0.2327, 0, 0.7392], ["Te", "8j", 0.2461, 0.1736, 0.261]], "relaxed_in": "r²SCAN+rVV10", "starting_structure": "a calculated one from the Alexandria database"}, "ground_state": {"method": "r²SCAN+rVV10", "program": "dft", "energy_above_hull_meV_per_atom": 0, "magnetic_order": "antiferromagnetic"}, "notes_on_the_results": {"notes": ["Those differ slightly, which adds to the error of any difference between the runs, and can by itself fail a check.", "The valence band comes within 0.02 eV of its top at the zone-boundary point k = (0.5, 0.5, −0.5) too.", "Holes, whose edge lies at the zone-boundary point k = (0, 1, 0): 700 mₑ at 5° from c, 1900 along b and 3000 at 5° from the normal to the bc plane, with a harmonic mean of 1300. Their band comes within 0.02 eV of that edge at the zone-boundary point k = (0.5, 0.5, −0.5), where the gap counts as direct. Their density-of-states mass, with all bands and valleys, is 30.0 mₑ. At the edge's own wavevector, the next band of its spin lies 1.08 eV lower. Among the states within 0.1 eV of the edge, that vertical distance is no smaller.", "HSE06 puts the conduction bottom at zone-boundary point k = (0, 1, 0), so the electrons' masses may differ from these.", "The gap of these bands, 0.88 eV, is well under HSE06's, 2.33, so their edges may be other states than the real ones, or have other shapes.", "The remaining notes are on the crystal's structure and ground state.", "The ground state's moments on protactinium are the spins alone, without the orbital moments that spin–orbit coupling brings. The real moments on protactinium, and their order, may be quite different, or they may vanish."], "on_the_method": {"known_error": "We have no test on magnets or on bands as narrow as its electrons' and holes', whose masses depend strongly on the functional, and whose real carriers often hop as small polarons."}}, "run_times": {"this_property": ["r²SCAN+rVV10 single point with band energies, 2 runs (12 atoms, 60 k-points, bands at 46 k-points, spin-polarised): 39 s to 1.9 min each on 16 vCPUs (Intel Xeon).", "r²SCAN+rVV10 single point with band energies, 4 runs (12 atoms, 60 k-points, spin-polarised): from 2.7 min (bands at 46 k-points) to 5.4 min (bands at 320 k-points) on 16 vCPUs (Intel Xeon), summing to 15 min.", "BoltzTraP2, band interpolation and Boltzmann transport (12 atoms, 10 bands, 198 irreducible k-points): 4 s on 4 vCPUs (AMD EPYC).", "Together these used 4.5 vCPU-hours."]}}